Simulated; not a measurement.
{"fragment": "H2O2", "formula": "H2O2", "covered_by": "CO*, 10 in the cell, or 9.9 a nm²", "face": "Rh(111)", "about": "Part of a network of reactions for the thermal atomic layer deposition of Rh on itself. The slab was cut from the crystal at rev-vdW-DF2's lattice (a = 3.811 Å), and is 6.6 Å thick, with its lowest 50% of atoms held. In rev-vdW-DF2's tests of this slab with Cl, CO and an adatom, a finer k-mesh than the energies' moved an energy of adsorption by up to 0.01 eV (0.6%), a wider cell (where the site was the same) by 0.04 eV (2.1%), and more held layers by 0.06 eV (3.0%), where the percentages are of those energies' mean size. The clean slab has no moment in rev-vdW-DF2, but r²SCAN+rVV10 has a magnetic state that is 3 meV an atom lower, which isn't used.", "method": "Plane-wave PAW DFT in our DFT code. rev-vdW-DF2 made the structures and vibrations, from starts that learned potentials proposed, and r²SCAN+rVV10, optB88-vdW and RPBE are single points on those structures. optB88-vdW is close kin to rev-vdW-DF2, so their agreement shows little. RPBE has no dispersion, so it binds large fragments too weakly, to the slab and to each other. A star marks what is adsorbed. Energies are electronic, with no zero-point energy unless they say so. PET-MAD ran with D3 dispersion. The slab is Rh64, with its lowest 32 atoms held, in a cell of 1.01 nm² by 22.5 Å, with a dipole correction. Its k-mesh is 2×2 shifted for structures and 3×3 shifted for energies, which are extrapolated from a Gaussian smearing of 0.2 eV. Each energy had a search for lower electronic states. rev-vdW-DF2's also tested for a magnet, and the other methods have spin only where it found one. In a bond or a structure the slab's atoms are marked (s) and the layer's (l), and z is from the slab's highest atom under the layer alone. Atoms count as bonded within 1.22 times the sum of their covalent radii plus 0.1 Å, and hollows of different stacking aren't told apart. Wavenumbers are with the slab held still, so by the reduced mass the stretch of a bond to one of its atoms is too low, by up to about half where that atom is much the lighter. The layer is held still too, so the stretch of a heavy atom's bond to one of its light atoms can be several times too low. The layer's copies are spectators, and whatever the equation names is added to them. Every structure has that same count, which stay whole on the slab but are arranged anew, and its energy is taken against the layer alone, as its own search arranged it, which needn't be the lowest way. What is added can squeeze the spectators into the rest of a small cell, which can cost more than on a wide face at this coverage. Only a metal atom that is added, bare or in a complex, may bond to spectators, and not if one of its ligands is their like. Any other bond to one counts as another species, and so as another step. Whether such a layer would form, or last at a process's temperature, isn't tested here.", "the_layer_alone_in_rev-vdW-DF2": {"copies_by_their_bonds": {"C to 3 Rh": 6, "C to 2 Rh": 2, "C to 1 Rh": 2}}, "known_errors": ["Against 9 binding energies of H, O and small molecules on Ru, Rh and Ir, derived from measurements, the mean absolute error was 0.33 eV (29% of the mean size) in rev-vdW-DF2, 0.49 (43%) in r²SCAN+rVV10, 0.33 (29%) in optB88-vdW and 0.29 (25%) in RPBE. In rev-vdW-DF2, all of them were too strong. RPBE's error is mostly that of NH₃ and two alkanes, which it binds too weakly or not at all. In rev-vdW-DF2, 7 differences between them of over 0.2 eV (0.61 on average) were 25% off, and 100% had the right sign. So rev-vdW-DF2 missed our pass mark (0.2 eV and 25%, with differences under 50% off and 85% right in sign). Trends between faces are barely tested. No measured case had a halogen, a precursor or a large ligand, or was on Mo or a compound.", "That check is of clean faces. Among spectators only two values were checked, water's binding among O on Ru and CO's barrier to burning among O on Rh (with 0.44 of a layer, against the measured 0.5), and the mean absolute error was 0.18 eV (20% of the mean size) in rev-vdW-DF2, 0.33 (37%) in r²SCAN+rVV10, 0.18 (21%) in optB88-vdW and 0.27 (30%) in RPBE. These are too few for a pass.", "A lower arrangement may exist. A fragment that is no step's reactant has seldom had such a start.", "Of 161 random states and tops on covered faces, a search twice as long from another seed found one lower by over 0.1 eV for 29 (18%), by 1.12 eV at most, and only a higher one for 25. It found one for 1 of the 2 that had none.", "In 14 random cases with no spin in the narrower cells, VASP's r²SCAN+rVV10 gave the saddles' heights over their two ends within 0.008 eV of this program's on average (1.0% of their mean size), and 0.04 eV at worst."], "search": "The learned potential PET-MAD relaxed 72 starts, and then 32 changes to the lowest. Another learned potential relaxed the lowest again. DFT relaxed 5 of the proposed structures.", "reaction": "H2O2(g) → H2O2*", "its_energy_eV": {"covered": {"rev-vdW-DF2": -0.69, "r²SCAN+rVV10": -0.96, "optB88-vdW": -0.76, "RPBE": 0.35, "range": "1.31 eV, 190% of their mean size (0.27 eV without RPBE)", "signs": "differ, but only by RPBE's"}}, "in_rev-vdW-DF2": {"bonded": "O to 1 Rh", "bonds_to_the_slab_Å": {"O1–Rh(s)": [2.23]}, "own_bonds_Å": {"O1–H2": 0.99, "O1–O3": 1.46, "O3–H4": 0.99}, "bader_charge_e": 0.11, "bader_charges_e": {"O1": -0.58, "H2": 0.61, "O3": -0.52, "H4": 0.6}, "work_function_eV": {"the_layer_alone": 7.07, "with_it": 6.65}, "wavenumbers_cm-1": "81 152 171 217 272 503 600 832 1284 1460 3373 3381", "to_the_nearest_spectators_Å": ["H4–O(l) 1.82", "H2–O(l) 2.03", "O3–O(l) 2.72"], "structure_Å": "O1 0.00 0.00 2.09; H2 0.01 -0.91 2.48; O3 1.10 0.61 2.83; H4 0.69 1.49 3.02; Rh(s) 0.08 0.04 -0.14; O(l) 0.08 3.11 2.45; O(l) 0.03 -2.94 2.51; O(l) 2.74 -1.53 2.46"}, "notes": ["So that value says nothing of the layer's effect, and isn't given."], "run_times": ["a search for a fragment's layers with the learned potential PET-MAD (104 atoms): 1,546 s on 16 vCPUs (AMD EPYC).", "anneals by molecular dynamics, and relaxations with a learned potential, and not DFT (84 atoms): 80 s on one shared H100.", "relaxations with a learned potential, and not DFT, 2 runs (84 to 88 atoms): 1 to 2 s each on one shared H100.", "rev-vdW-DF2 relaxation of a slab in our DFT code, 9 runs (84 to 88 atoms): 51 to 129 s each on 16 vCPUs (AMD EPYC).", "rev-vdW-DF2 single point on a slab in our DFT code, with a search for lower electronic states, 4 runs (84 to 88 atoms): 41 to 326 s each on 16 vCPUs (AMD EPYC, Intel Xeon).", "a search for a fragment's poses with the learned potential PET-MAD (68 atoms): 229 s on 16 vCPUs (AMD EPYC).", "a search for a fragment's poses among spectators with the learned potential PET-MAD (88 atoms): 531 s on 16 vCPUs (Intel Xeon).", "r²SCAN+rVV10 single point on a slab in our DFT code, with a search for lower electronic states, 2 runs (84 to 88 atoms): 127 to 150 s each on 16 vCPUs (AMD EPYC).", "optB88-vdW single point on a slab in our DFT code, with a search for lower electronic states, 2 runs (84 to 88 atoms): 60 to 64 s each on 16 vCPUs (AMD EPYC).", "RPBE single point on a slab in our DFT code, with a search for lower electronic states, 2 runs (84 to 88 atoms): 49 to 76 s each on 16 vCPUs (AMD EPYC, Intel Xeon).", "rev-vdW-DF2 force constants of an adsorbate by finite differences in our DFT code (88 atoms): 618 s on 16 vCPUs (Intel Xeon)."]}